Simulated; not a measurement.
{"formula": "NpCl3", "space_group": "P6_3/m", "property": "electric field gradients and quadrupole couplings", "method": {"name": "r²SCAN+U (U = 1 eV on Np)", "program": "dft", "known_error": "In our tests on 74 crystals, none a known magnet or with a U, 83 quadrupole couplings lay typically 10% from the measured ones, but small ones can be far off, and in four salts with nearly degenerate d orbitals Fe's Mössbauer splittings were mostly 1.6 to 3 times too large."}, "notes": ["The gradients are for atoms at rest. Vzz is the tensor's principal value of largest size. A coupling is the size of eQVzz/h, for the isotope's tabulated quadrupole moment Q (Stone, IAEA, INDC(NDS)-0833, 2021).", "Spin–orbit coupling is left out, which can move the gradients at and beside Np. In our tests it moved some heavy elements' by next to nothing, and Bi's in Bi₂Se₃ by over half.", "The gradients are those of the magnetic state, whose order, uneven filling of the orbitals or slight distortion can give a site a gradient or an asymmetry that the structure's symmetry forbids. Where it makes a site's atoms differ, the largest is given. An NQR line leaves out the hyperfine field of that order, which would split it.", "The remaining notes are on the crystal's structure and ground state.", "The ground state's moments on neptunium are the spins alone, without the orbital moments that spin–orbit coupling brings. The real moments on neptunium, and their order, may be quite different, or they may vanish.", "With spin–orbit coupling a gap in r²SCAN+U is usually too narrow, so it needn't be nearer the real one than the gap without.", "r²SCAN+U can choose the wrong magnetic order, or give one to a crystal that really has none."], "caution": "The crystal's structure or ground state is in some doubt; see the notes after the results.", "structure": {"cell": {"a": 7.478, "c": 4.302}, "sites": [["Np", "2c", "1/3", "2/3", 0.25], ["Cl", "6h", 0.3894, 0.0853, 0.25]], "relaxed_in": "r²SCAN+U (U = 1 eV on Np)", "starting_structure": "a measured one from the Crystallography Open Database"}, "values": {"sites": {"Np": {"Vzz_1e21_V_per_m2": null}, "Cl": {"Vzz_1e21_V_per_m2": -4.76, "asymmetry": 0.53, "Vzz_axis": "at right angles to c", "isotope": "35Cl", "quadrupole_coupling_size_MHz": 9.39, "highest_NQR_line_MHz": 4.91}}}, "ground_state": {"method": "r²SCAN+U", "program": "dft", "energy_above_hull_meV_per_atom": 0, "magnetic_order": "ferromagnetic"}, "notes_on_the_results": {"notes": ["In 10²¹ V/m², Vzz comes out as −8.42 (asymmetry 0.00) at Np. That isn't given as a value, since the f shell may be partly filled, and this calculation can't be relied on for which of its orbitals are filled.", "By Löwdin's projections, Cl's p orbital along the axis of Vzz holds 1.86 electrons, and the two across it 1.77 each on average. These counts move charge from anions to cations, so they compare only between sites with like neighbours, and to about 0.03 electron. In our tests an imbalance of under 0.2 electron followed the gradient poorly.", "The remaining notes are on the crystal's structure and ground state.", "An order of the f orbitals shifts atoms by up to 0.01 Å, which is averaged out in the structure that is given.", "The electrons with a U may settle in several states, and this is the lowest that a search found in this cell."]}, "run_times": {"this_property": ["r²SCAN+U single point with electric field gradients (8 atoms, 324 k-points, spin-polarised): 88 s on 4 vCPUs (AMD EPYC).", "r²SCAN+U single point (8 atoms, 324 k-points, spin-polarised): 84 s on 4 vCPUs (AMD EPYC).", "Together these used 11 vCPU-minutes."]}}